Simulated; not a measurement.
{"formula": "NiCrTe2", "space_group": "P2_1/c", "property": "Bader charges", "method": {"name": "r²SCAN+rVV10, with Bader's analysis of the density", "program": "our DFT code", "known_error": "In our tests on over 100 crystals, our DFT code's and VASP's mean charges of an element differed by 0.01 e in the median, and by about 0.3 e at most, in perchlorates, where our DFT code's match a calculation with all the electrons."}, "notes": ["A Bader charge is not an oxidation state: in a salt it's usually smaller, and in an alloy it also counts how the atoms share the space.", "Our own script averages the atoms' charges, and gives any maximum of the density on a bond between two like atoms of a non-metal or metalloid to those atoms.", "Electrons between the atoms, as in an electride, count as an atom's unless the density has a maximum there.", "The values leave out spin–orbit coupling.", "The remaining notes are on the crystal's structure and ground state.", "r²SCAN+rVV10 can give a metal moments that are too large, or that the real one lacks, and can choose the wrong order."], "caution": "The crystal's structure or ground state is in some doubt; see the notes after the results.", "structure": {"cell": {"a": 8.124, "b": 6.195, "c": 7.882, "beta": 116.54}, "sites": [["Ni", "4e", 0.1138, 0.1508, 0.0584], ["Cr", "4e", 0.0306, 0.5288, 0.8159], ["Te", "4e", 0.2177, 0.7586, 0.1468], ["Te", "4e", 0.3062, 0.236, 0.8945]], "relaxed_in": "r²SCAN+rVV10", "starting_structure": "a calculated one from the Alexandria database"}, "values": {"mean_charges_e": {"Ni": -0.17, "Cr": 0.9, "Te": -0.37}, "mean_basin_volumes_Å3": {"Ni": 12.7, "Cr": 11.8, "Te": 32.1}}, "ground_state": {"method": "r²SCAN+rVV10", "program": "our DFT code", "energy_above_hull_meV_per_atom": 74, "magnetic_order": "antiferromagnetic"}, "notes_on_the_results": {"notes": ["The remaining notes are on the crystal's structure and ground state.", "Against the structure on which the magnetic orders were first compared, the lowest one's relaxation strains the crystal by up to 3.1% and shifts atoms by up to 0.09 Å."]}, "run_times": {"this_property": ["Our DFT code, r²SCAN+rVV10 single point with Bader charges (16 atoms, 256 k-points, spin-polarised): 4.1 min on 16 vCPUs (Intel Xeon)."]}}